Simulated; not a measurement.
{"fragment": "AlH(Me-amd)", "formula": "AlC4H10N2", "abbreviations": {"Me-amd": "N,N'-dimethylacetamidinate, C4H9N2"}, "face": "RuAl(110)", "about": "Part of a network of reactions for the thermal atomic layer deposition of RuAl on itself. The slab was cut from the crystal at rev-vdW-DF2's lattice (a = 2.993 Å), and is 6.3 Å thick, with its lowest 50% of atoms held and Al and Ru outermost. In rev-vdW-DF2 its surface energy is 42% above that of the lowest face that was tried, (100), at chemical potentials midway between those of the film's equilibria with its two neighbouring solids. In rev-vdW-DF2's tests of this slab with Cl, CO and an adatom, a finer k-mesh than the energies' moved an energy of adsorption by up to 0.007 eV (0.4%), a wider cell (where the site was the same) by 0.01 eV (0.6%), and more held layers by 0.05 eV (2.7%), where the percentages are of those energies' mean size. The clean slab has no moment in rev-vdW-DF2, but r²SCAN+rVV10 has a magnetic state that is 1 meV an atom lower, which isn't used.", "method": "Plane-wave PAW DFT. rev-vdW-DF2 made the structures and vibrations, from starts that learned potentials proposed, and r²SCAN+rVV10, optB88-vdW and RPBE are single points on those structures. optB88-vdW is close kin to rev-vdW-DF2, so their agreement shows little, and RPBE has no dispersion, so it binds large fragments too weakly. A star marks what is adsorbed. Each fragment is alone in its cell on a clean face, where a film that grows is crowded and rough. Energies are electronic, with no zero-point energy unless they say so. The slab is Al32Ru32, with its lowest 32 atoms held, in a cell of 1.01 nm² by 25 Å, with a dipole correction. Its k-mesh is 2×2 shifted for structures and 3×3 for energies, which are extrapolated from a Gaussian smearing of 0.2 eV. Each energy had a search for lower electronic states. rev-vdW-DF2's also tested for a magnet, and the other methods have spin only where it found one. Free molecules and solids were relaxed in rev-vdW-DF2 too, in cells and meshes of their own, and each method has one cutoff for them and the slab. Atoms count as bonded within 1.22 times the sum of their covalent radii plus 0.1 Å, and hollows of different stacking aren't told apart. Wavenumbers are with the slab held still, so by the reduced mass the stretch of a bond to one of its atoms is too low, by up to about half where that atom is much the lighter.", "search": "The learned potential PET-MAD relaxed 112 starts, which were made by docking it at random sites. It then tried 96 changes to the lowest. Another learned potential relaxed 144 more starts. DFT relaxed 5 of the proposed structures.", "known_errors": ["Against 9 binding energies of H, O and small molecules on Ru, Rh and Ir, derived from measurements, the mean absolute error was 0.33 eV (29% of the mean size) in rev-vdW-DF2, 0.49 (43%) in r²SCAN+rVV10, 0.33 (29%) in optB88-vdW and 0.29 (25%) in RPBE. In rev-vdW-DF2, all of them were too strong. RPBE's error is mostly that of NH₃ and two alkanes, which it binds too weakly or not at all. In rev-vdW-DF2, 7 differences between them of over 0.2 eV (0.61 on average) were 25% off, and 100% had the right sign. So rev-vdW-DF2 missed our pass mark (0.2 eV and 25%, with differences under 50% off and 85% right in sign). Trends between faces are barely tested. No measured case had a halogen, a precursor or a large ligand, or was on Mo or a compound.", "In all 26 whole reactions that were checked against tabulated enthalpies (of metal halides, carbonyls and RuO₄), all four methods put the way from the gaseous precursor to the film too far uphill, by a mean 1.6 to 1.9 eV a molecule (47% to 57% of the mean size). Their spread doesn't show this error, and how it's shared among the steps is unknown.", "A random 75 early fragments were searched again, about three times as hard and from another seed. In rev-vdW-DF2 that found a state over 0.1 eV lower (3% of a mean formation energy) in 6 of them, by at most 0.8 eV. The larger ones among them had had about 50 to 65 starts on PET-MAD, where later ones have 112."], "first_starts_that_became_something_else_on_PET-MAD": {"Al(Me-amd)* + H*": 21, "AlH* + Me-amd*": 1}, "formation_energy_eV": {"reaction": "Al(solid) + 4 CH4(g) + 2 NH3(g) → AlH(Me-amd)* + 6 H2(g)", "rev-vdW-DF2": 0.89, "r²SCAN+rVV10": 1.18, "optB88-vdW": 0.7, "RPBE": 2.59, "range": "1.89 eV, 141% of their mean size (0.48 eV without RPBE)", "signs": "agree"}, "in_rev-vdW-DF2": {"bonded": "Al to 2 Al and 2 Ru; H to 1 Ru", "bonds_to_the_slab_Å": {"Al1–Ru(s)": [2.45, 2.53], "Al1–Al(s)": [2.9, 2.92], "H17–Ru(s)": [1.69]}, "own_bonds_Å": {"Al1–N6": 1.93, "C2–N6": 1.44, "Al1–C7": 2.35, "N6–C7": 1.34, "C7–C8": 1.49, "Al1–N12": 1.93, "C7–N12": 1.34, "N12–C13": 1.44, "Al1–H17": 1.93}, "bader_charge_e": 0.83, "bader_charges_e": {"Al1": 2.08, "C2": 0.37, "N6": -1.36, "C7": 0.98, "C8": 0.01, "N12": -1.36, "C13": 0.37}, "work_function_eV": {"clean": 4.91, "with_it": 3.56}, "d_band_centre_of_the_bonded_atoms_when_clean_eV": -0.83, "largest_move_of_a_slab_atom_Å": 0.15, "wavenumbers_cm-1": "27 32 38 50 83 95 105 115 134 159 198 233 259 281 309 329 502 555 580 585 731 798 934 1007 1065 1084 1103 1125 1137 1252 1346 1382 1402 1415 1427 1439 1440 1442 1446 1496 1506 1695 2890 2893 2939 2940 2946 2980 2983 3016 3051", "structure_Å": "Al1 0.00 0.00 1.98; C2 -1.58 1.98 3.95; H3 -1.08 2.94 4.16; H4 -2.14 1.68 4.86; H5 -2.31 2.15 3.15; N6 -0.65 0.96 3.53; C7 0.43 0.56 4.22; C8 0.82 1.09 5.57; H9 1.39 0.34 6.13; H10 -0.06 1.39 6.15; H11 1.45 1.98 5.44; N12 1.14 -0.32 3.51; C13 2.42 -0.86 3.91; H14 3.17 -0.08 4.11; H15 2.80 -1.49 3.09; H16 2.33 -1.51 4.80; H17 -1.11 -1.56 1.75; Al(s) -1.72 1.20 -0.04; Al(s) 1.69 -1.21 -0.04; Ru(s) -0.92 -1.28 0.10; Ru(s) 0.89 1.28 -0.01"}, "run_times": ["a search for a fragment's poses with the learned potential PET-MAD (81 atoms): 808 s on 16 vCPUs (Intel Xeon).", "relaxations with a learned potential, and not DFT (81 atoms): 10 s on one shared H100.", "rev-vdW-DF2 relaxation of a slab, 6 runs (64 to 81 atoms): 22 to 500 s each on 16 vCPUs (AMD EPYC, Intel Xeon).", "rev-vdW-DF2 single point on a slab, with a search for lower electronic states, 3 runs (64 to 81 atoms): 15 to 615 s each on 16 vCPUs (AMD EPYC, Intel Xeon).", "r²SCAN+rVV10 single point on a slab, with a search for lower electronic states, 2 runs (64 to 81 atoms): 202 to 333 s each on 16 vCPUs (Intel Xeon).", "optB88-vdW single point on a slab, with a search for lower electronic states, 2 runs (64 to 81 atoms): 29 to 68 s each on 16 vCPUs (AMD EPYC).", "RPBE single point on a slab, with a search for lower electronic states, 2 runs (64 to 81 atoms): 24 to 35 s each on 16 vCPUs (AMD EPYC, Intel Xeon).", "rev-vdW-DF2 force constants of an adsorbate by finite differences in the DFT code, 3 runs (81 atoms): 315 to 1,369 s each on 16 vCPUs (AMD EPYC, Intel Xeon)."]}